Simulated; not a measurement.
{"formula": "CaTi2O5", "space_group": "Pmmn", "property": "spin–orbit splittings at the band edges", "method": {"name": "r²SCAN with spin–orbit coupling", "program": "dft", "known_error": "In our tests on 11 semiconductors with no atom heavier than tellurium, r²SCAN's split-off energies were typically 5% under the measured ones (in Carrier and Wei, arXiv:cond-mat/0403409), while its gaps are usually too narrow, and its spin splittings have had only one test against measurement (Sakano et al., arXiv:1205.3005)."}, "notes": ["The bands, and so the gap, were made self-consistent with spin–orbit coupling, with no atom moved.", "The crystal has an inversion, which with time reversal keeps every level twofold, so no band's spins are split.", "The remaining notes are on the crystal's structure and ground state.", "In a wide-gap oxide of Ti, V, Nb, Ta, Mo or W, the gap in r²SCAN is typically 0 to 15% below the measured edge of absorption, by our tests."], "values": {"r²SCAN_gap_without_the_coupling_eV": 3.53, "r²SCAN_gap_with_the_coupling_eV": 3.53, "valence_top_at": "Γ", "conduction_bottom_at": "Γ", "valence_spin_splitting_meV": 0, "valence_spin_splitting_coefficient_α_eV_Å": 0, "conduction_spin_splitting_meV": 0, "conduction_spin_splitting_coefficient_α_eV_Å": 0}, "structure": {"origin_choice": 2, "cell": {"a": 3.607, "b": 11.599, "c": 4.902}, "sites": [["Ca", "2a", 0.25, 0.25, 0.1376], ["Ti", "4e", 0.25, 0.5982, 0.394], ["O", "2b", 0.25, 0.75, 0.54], ["O", "4e", 0.25, 0.0757, 0.4676], ["O", "4e", 0.25, 0.6271, 0.0525]], "relaxed_in": "r²SCAN", "starting_structure": "a calculated one from the Materials Project"}, "ground_state": {"method": "r²SCAN", "program": "dft", "energy_above_hull_meV_per_atom": 24, "magnetic_order": "none"}, "notes_on_the_results": {"notes": ["Without the coupling, neither edge is a threefold level that lies clear of the other bands, so no split-off energy is given.", "The remaining notes are on the crystal's structure and ground state.", "The crystal lies 24 meV per atom above another structure of this formula, one built by analogy with a form of CaGe₂O₅, in space group Pbam."]}, "run_times": {"this_property": ["r²SCAN+SOC single point with band energies (16 atoms, 48 k-points, with a search for the band edges over many further k-points): 10 s on 16 vCPUs (AMD EPYC)."]}}